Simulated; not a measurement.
{"formula": "Sr2InTaO6", "space_group": "I4/m", "property": "elastic stiffness", "method": {"name": "r²SCAN, from the stresses under small strains with the atoms relaxed, at 0 K", "program": "dft", "known_error": "In our tests of r²SCAN on semiconductors and insulators without moments, the bulk modulus was typically 6% from the measured one (167 crystals), and the shear modulus 4%, mostly too high (57)."}, "notes": ["The values leave out spin–orbit coupling.", "The remaining notes are on the crystal's structure and ground state.", "A real form can lie above another if it is made at high pressure or temperature. DFT can also misrank two forms, as r²SCAN puts rutile above anatase, and hcp Co above bcc.", "In a wide-gap oxide of Ti, V, Nb, Ta, Mo or W, the gap in r²SCAN is typically 0 to 15% below the measured edge of absorption, by our tests."], "caution": "Some of these results are doubtful; see the notes after them.", "structure": {"cell": {"a": 5.707, "c": 8.248}, "sites": [["Sr", "4d", 0, 0.5, 0.25], ["In", "2a", 0, 0, 0], ["Ta", "2b", 0, 0, 0.5], ["O", "4e", 0, 0, 0.2596], ["O", "8h", 0.2063, 0.3144, 0]], "relaxed_in": "r²SCAN", "starting_structure": "a calculated one from the Materials Project"}, "values": {"bulk_modulus_GPa": null, "shear_modulus_GPa": null, "young_modulus_GPa": null, "poisson_ratio": null, "elastically_stable": null, "elastic_constants_GPa": null, "density_g_per_cm3": 7.01}, "ground_state": {"method": "r²SCAN", "program": "dft", "energy_above_hull_meV_per_atom": 7, "magnetic_order": "none"}, "notes_on_the_results": {"notes": ["A strain of about 1% moves atoms by up to 0.28 Å, too far for the stresses to be taken as linear in it, so there are no reliable elastic constants. The crystal is very soft along that motion, or unstable. Atoms of the site O1, counting that element's sites in the structure's order, move furthest, one of them roughly along [1−10], under the strain ε₃ = −1%, ε₄ = −1.5%, ε₆ = −1.5% (x along a and y in the plane of a and b).", "A linear fit to the stresses all the same gives, in GPa, C₁₁ = 251, C₁₂ = 95.3, C₁₃ = 117, C₃₃ = 283, C₄₄ = 42.8, C₆₆ = 99.1, C₁₆ = −4.7 (atoms relaxed under strains of about 1%, x along a and y in the plane of a and b). Hill's mean of those gives a bulk modulus of 160 GPa and a shear modulus of 63.7 GPa. These numbers may be far off, and don't count as results.", "The remaining notes are on the crystal's structure and ground state.", "The crystal lies 7 meV per atom above another structure of this formula, a measured one (COD 1544359) in space group P2_1/c."]}, "run_times": {"this_property": ["r²SCAN relaxation in a fixed cell for the elastic constants, 3 runs (10 atoms, 5×5×5 k-mesh): from 21 s (4 steps) to 36 s (6 steps) on 4 vCPUs (Intel Xeon), summing to 80 s.", "r²SCAN relaxation in a fixed cell for the elastic constants (10 atoms, 5×5×5 k-mesh, 6 steps): 14 s on 16 vCPUs (AMD EPYC).", "Together these used 9.1 vCPU-minutes."]}}